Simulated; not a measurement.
{"step": "SiCl3OH* → SiCl2OH* + Cl*", "face": "tetragonal MoSi₂(110)", "about": "Part of a network of reactions for the thermal atomic layer deposition of MoSi2 on itself. The slab was cut from the crystal at rev-vdW-DF2's lattice (a = 3.215, c = 7.867 Å), and is 6.8 Å thick, with its lowest 50% of atoms held and Mo and Si outermost. In rev-vdW-DF2 its surface energy is 8% above that of the lowest face that was tried, (112), at chemical potentials midway between those of the film's equilibria with its two neighbouring solids. In rev-vdW-DF2's tests of this slab with Cl, CO and an adatom, a finer k-mesh than the energies' moved an energy of adsorption by up to 0.005 eV (0.2%), a wider cell (where the site was the same) by 0.007 eV (0.3%), and more held layers by 0.04 eV (2.1%), where the percentages are of those energies' mean size. The film is taken to be this form of the crystal, though it may grow in another, or be amorphous.", "method": "Plane-wave PAW DFT in our DFT code. rev-vdW-DF2 made the structures and vibrations, from starts that learned potentials proposed, and r²SCAN+rVV10, optB88-vdW and RPBE are single points on those structures. optB88-vdW is close kin to rev-vdW-DF2, so their agreement shows little, and RPBE has no dispersion, so it binds large fragments too weakly. A star marks what is adsorbed. Each fragment is alone in its cell on a clean face, where a film that grows is crowded and rough. Energies are electronic, with no zero-point energy unless they say so. The slab is Mo28Si56, with its lowest 42 atoms held, in a cell of 1.25 nm² by 25 Å, with a dipole correction. Its k-mesh is 2×2 shifted for structures and 3×3 for energies, which are extrapolated from a Gaussian smearing of 0.2 eV. Each energy had a search for lower electronic states. rev-vdW-DF2's also tested for a magnet, and the other methods have spin only where it found one. Wavenumbers are with the slab held still, so by the reduced mass the stretch of a bond to one of its atoms is too low, by up to about half where that atom is much the lighter. Reactants and products are each at their lowest found, and apart, from runs that aren't among those timed here. For a metal complex that any cycle doses, a whole silane, H2, O2, O3 and N2O, that is only among the forms in which it lands from the gas. Free molecules and solids were relaxed in rev-vdW-DF2 too, in cells and meshes of their own, and each method has one cutoff for them and the slab. Atoms count as bonded within 1.22 times the sum of their covalent radii plus 0.1 Å, and hollows of different stacking aren't told apart.", "search": "The learned potential PET-MAD began 18 scans and 40 guesses with the bonds half made, and refined the lowest, which it also tried at 24 other places. Another learned potential climbed from 32 copies of the lowest tops. DFT tried 2 of the lowest paths, and a lower one may exist. Moves between sites and conformers are taken to be faster than the step. One calculator jumped between all these structures, which is the likely cause of any warning on its trajectory's energy.", "known_errors": ["Against 15 barriers of small molecules on Ru, Rh, Ir and NiAl, derived from measurements (three are those of functionals that match molecular beams, one of them RPBE), the mean absolute error was 0.41 eV (46% of the mean size) in rev-vdW-DF2, 0.50 (55%) in r²SCAN+rVV10, 0.35 (39%) in optB88-vdW and 0.16 (18%) in RPBE. On average rev-vdW-DF2 put the 7 from the gas 0.56 eV (77%) too low, the 5 splittings on the surface 0.29 eV (31%) too low and the 3 recombinations 0.28 eV (22%) too high. In rev-vdW-DF2, 29 differences between them of over 0.2 eV (0.87 on average) were 58% off, and 86% had the right sign. So rev-vdW-DF2 missed our pass mark (0.2 eV and 25%, with differences under 50% off and 85% right in sign). RPBE met it. Trends between faces are barely tested. No measured case had a halogen, a precursor or a large ligand, or was on Mo or a silicide.", "A random 162 steps were searched again on PET-MAD alone, about three times as hard and from another seed. In rev-vdW-DF2 its top was over 0.1 eV lower (about 14% of a typical barrier) in 24, and that much higher in 11. Only 10 of the lower ones were converged saddles that lead to the products, and those were at most 0.5 eV lower.", "As a test of the program alone, VASP made r²SCAN+rVV10 single points on the same structures for 1099 steps of smaller fragments without spin. Its barriers differed from our DFT code's by a mean 0.004 eV (0.6% of their mean size), and by at most 0.03."], "outcome": "The top is a saddle that was converged on DFT's forces, with a negative curvature along its mode. DFT relaxations from its two sides gave the structures before and after it. Those could stop at 0.05 eV/Å, so either may be a shelf and no true minimum.", "top_above_the_reactants_eV": {"rev-vdW-DF2": 0.03, "r²SCAN+rVV10": 0.01, "optB88-vdW": 0.01, "RPBE": 0.01, "range": "0.02 eV, of values near zero (0.02 eV without RPBE)"}, "top_above_the_free_molecule_eV": {"rev-vdW-DF2": -1.71, "r²SCAN+rVV10": -1.57, "optB88-vdW": -1.75, "RPBE": -0.29, "range": "1.46 eV, 110% of their mean size (0.18 eV without RPBE)", "signs": "agree"}, "reaction_energy_eV": {"rev-vdW-DF2": -0.42, "r²SCAN+rVV10": -0.39, "optB88-vdW": -0.41, "RPBE": -0.46, "range": "0.07 eV, 17% of their mean size (0.03 eV without RPBE)", "signs": "agree"}, "rates": {"about": "By transition-state theory, at kT/h over the highest in free energy of the top and the two sides, with no tunnelling, diffusion or count of equivalent paths. Where two fragments meet, a constant is per site, and is to be multiplied by both coverages. The adsorbate's atoms vibrate harmonically on a rigid slab, with imaginary modes and those under 50 cm⁻¹ raised to that, which understates the entropy of what is loosely bound.", "°C": [200, 300, 400], "forward": {"rev-vdW-DF2_zero_point_change_to_the_top_eV": 0.0, "rev-vdW-DF2_prefactor_over_the_top_at_300_°C_per_s": "2.6e+12", "log10_rate_constant_per_s": {"rev-vdW-DF2": [12.1, 12.2, 12.2], "r²SCAN+rVV10": [12.4, 12.4, 12.4], "optB88-vdW": [12.3, 12.3, 12.3], "RPBE": [12.3, 12.3, 12.3], "range": [0.3, 0.2, 0.2], "range_without_RPBE": [0.3, 0.2, 0.2]}}, "backward": {"rev-vdW-DF2_zero_point_change_to_the_top_eV": 0.01, "rev-vdW-DF2_prefactor_over_the_top_at_300_°C_per_s": "1.7e+12", "log10_rate_constant_per_s": {"rev-vdW-DF2": [7.3, 8.2, 8.7], "r²SCAN+rVV10": [7.9, 8.6, 9.2], "optB88-vdW": [7.7, 8.4, 9.0], "RPBE": [7.0, 7.9, 8.6], "range": [0.9, 0.7, 0.6], "range_without_RPBE": [0.6, 0.4, 0.5]}}, "from_the_gas": {"about": "Of an ideal gas that is trapped at every collision, and then either leaves or takes this step, on 15 sites a nm².", "collisions_per_site_and_s_at_10_Pa": [6600.0, 6000.0, 5500.0], "log10_chance_per_collision": {"rev-vdW-DF2": [0.0, 0.0, 0.0], "r²SCAN+rVV10": [0.0, 0.0, 0.0], "optB88-vdW": [0.0, 0.0, 0.0], "RPBE": [-2.2, -2.5, -2.7], "range": [2.2, 2.5, 2.7], "range_without_RPBE": [0.0, 0.0, 0.0]}}}, "in_rev-vdW-DF2": {"apart": {"SiCl3OH*": "Si to 1 Si; Cl to 1 Mo (×3)", "Cl*": "Cl to 1 Mo", "SiCl2OH*": "Si to 1 Mo and 1 Si; Cl to 1 Mo (×2)"}, "along_the_path": {"before": {"eV_against_the_top_on_the_structures_mesh": -0.03, "parting_Si3–Cl4_Å": 2.53, "bonded": "Si to 1 Si; Cl to 1 Mo (×3)"}, "top": {"eV_against_the_top_on_the_structures_mesh": 0.0, "parting_Si3–Cl4_Å": 3.01, "bonded": "Si to 1 Si; Cl to 1 Mo (×3)"}, "after": {"eV_against_the_top_on_the_structures_mesh": -0.06, "parting_Si3–Cl4_Å": 3.58, "bonded": "Si to 1 Si; Cl to 1 Mo (×3)"}}, "at_the_top": {"bonds_to_the_slab_Å": {"Si3–Si(s)": [2.39], "Cl4–Mo(s)": [2.48], "Cl5–Mo(s)": [2.65], "Cl6–Mo(s)": [2.66]}, "own_bonds_Å": {"O1–H2": 0.97, "O1–Si3": 1.64, "Si3–Cl5": 2.21, "Si3–Cl6": 2.23}, "bader_charge_e": -0.99, "bader_charges_e": {"O1": -1.38, "H2": 0.6, "Si3": 1.79, "Cl4": -0.63, "Cl5": -0.68, "Cl6": -0.69}, "work_function_eV": {"clean": 4.45, "with_it": 4.82}, "d_band_centre_of_the_bonded_atoms_when_clean_eV": -0.11, "largest_move_of_a_slab_atom_Å": 0.19, "wavenumbers_cm-1": "52i 50 62 72 79 139 155 171 186 210 238 253 310 350 379 815 885 3656", "structure_Å": "O1 0.00 0.00 4.10; H2 0.39 0.88 4.27; Si3 -0.45 -0.24 2.54; Cl4 1.31 2.21 2.43; Cl5 -0.07 -2.41 2.52; Cl6 -2.64 0.16 2.59; Si(s) -0.21 0.05 0.18; Mo(s) 1.47 2.04 -0.04; Mo(s) 0.56 -2.51 -0.06; Mo(s) -2.86 0.48 -0.04"}}, "run_times": ["a search for a fragment's poses with the learned potential PET-MAD (90 atoms): 1,211 s on 16 vCPUs (Intel Xeon).", "a search for a step's saddles with the learned potential PET-MAD (90 atoms): 1,574 s on 16 vCPUs (Intel Xeon).", "rev-vdW-DF2 search for a saddle and its ends in our DFT code, with the learned potential PET-MAD choosing the steps (90 atoms): 352 s on 16 vCPUs (AMD EPYC).", "rev-vdW-DF2 relaxation of a slab in our DFT code (84 atoms): 23 s on 16 vCPUs (AMD EPYC).", "rev-vdW-DF2 single point on a slab in our DFT code, with a search for lower electronic states, 3 runs (84 to 90 atoms): 23 to 1,178 s each on 16 vCPUs (AMD EPYC, Intel Xeon).", "r²SCAN+rVV10 single point on a slab in our DFT code, with a search for lower electronic states, 2 runs (84 to 90 atoms): 89 to 122 s each on 16 vCPUs (AMD EPYC).", "optB88-vdW single point on a slab in our DFT code, with a search for lower electronic states, 2 runs (84 to 90 atoms): 34 to 58 s each on 16 vCPUs (AMD EPYC).", "RPBE single point on a slab in our DFT code, with a search for lower electronic states, 2 runs (84 to 90 atoms): 37 to 56 s each on 16 vCPUs (AMD EPYC, Intel Xeon).", "searches for saddles and their ends with a learned potential, and not DFT (90 atoms): 26 s on one shared H100.", "rev-vdW-DF2 force constants of an adsorbate by finite differences in our DFT code (90 atoms): 671 s on 16 vCPUs (AMD EPYC)."]}